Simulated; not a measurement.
{"formula": "Sc3TeSe", "space_group": "P2_1/m", "property": "plasma frequency and Fermi velocity", "method": {"name": "r²SCAN", "program": "The DFT code and BoltzTraP2 26.3.1", "known_error": "In our tests on 28 metals, its plasma frequencies missed the measured ones by 13% in the median and were mostly too high, most of all in the magnets Fe and FeSn, at 1.7 and 2.6 times the measured."}, "notes": ["BoltzTraP2 interpolated the bands from 5154 irreducible k-points. The sums over the Fermi surface are at 300 K, without spin–orbit coupling, averaged over magnetic domains. The plasma frequency is Drude's, unscreened. All electrons are taken to have one mean free path λ, which isn't calculated. Correlations that make electrons heavier are left out.", "These are the figures of the magnetic order that is given, and can change much with that order."], "caution": "The crystal's structure or ground state is in some doubt; see the notes after the results.", "values": {"plasma_frequency_eV": 1.46, "rms_fermi_velocity_1e5_m_per_s": 1.76, "resistivity_times_mean_free_path_1e-16_ohm_m2": 43.8, "lowest_plasma_frequency_eV": 1.08, "highest_plasma_frequency_eV": 1.69, "resistivity_times_mean_free_path_along_best_axis_1e-16_ohm_m2": 33.8, "resistivity_times_mean_free_path_along_worst_axis_1e-16_ohm_m2": 72.2}, "structure": {"cell": {"a": 6.432, "b": 3.93, "c": 8.971, "beta": 95.42}, "sites": [["Sc", "2e", 0.0225, 0.25, 0.1726], ["Sc", "2e", 0.5227, 0.25, 0.1757], ["Sc", "2e", 0.6921, 0.25, 0.5806], ["Te", "2e", 0.2049, 0.25, 0.6563], ["Se", "2e", 0.7383, 0.25, 0.9285]], "relaxed_in": "r²SCAN", "starting_structure": "a calculated one from the Alexandria database"}, "ground_state": {"method": "r²SCAN", "program": "dft", "energy_above_hull_meV_per_atom": 90, "magnetic_order": "antiferromagnetic"}, "notes_on_the_results": {"notes": ["The plasma frequency is 1.69 eV along b, 1.53 normal to the bc plane and 1.08 along c, with a root mean square of 1.46. On their own k-mesh, these sums have 0.59 states per eV and atom at the Fermi level.", "The resistivity times λ is 33.8 × 10⁻¹⁶ Ω m² along b, 40.0 normal to the bc plane and 72.2 along c, with a harmonic mean of 43.8.", "The remaining notes are on the crystal's structure and ground state.", "Only some starts reach its moments, and DFT often gives such a metal moments that the real one lacks, so this one's may not be real.", "In its magnetic order, a distortion shifts atoms by up to 0.01 Å, which is averaged out in the structure that is given."]}, "run_times": {"this_property": ["r²SCAN single point with band energies, 18 runs (20 atoms, 224 k-points, spin-polarised): from 2.1 min (bands at 85 k-points) to 7.0 min (bands at 644 k-points) on 16 vCPUs (AMD EPYC), summing to 78 min.", "BoltzTraP2, band interpolation and Boltzmann transport, 4 runs (20 atoms): from 3 s (24 bands, 85 irreducible k-points) to 15 s (26 bands, 1,816 irreducible k-points) on 4 vCPUs (Intel Xeon), summing to 27 s.", "BoltzTraP2, band interpolation and Boltzmann transport (20 atoms, 26 bands, 5,154 irreducible k-points): 59 s on 32 vCPUs (Intel Xeon).", "Together these used 21 vCPU-hours."]}}